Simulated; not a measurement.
{"formula": "PbS", "space_group": "Cmcm", "property": "surface energy and band edges", "of": {"face": "(0 1 0)", "termination": "Pb, with S at 0.19 Å beneath it as cut"}, "method": {"name": "r²SCAN+rVV10 on a slab, with HSE06 for the band edges that are marked so", "program": "dft", "known_error": "In our tests on ten faces, ionisation energies were on average 0.4 eV off in HSE06 and 0.8 in r²SCAN, and up to 1.1 and 1.7 too low (MgO), and seven faces' affinities 0.3 and 0.4 eV off on average, and up to 0.9 and 1.2; the surface energy is untested."}, "notes": ["Layers, chains or molecules can stay where the learned potential left them, with forces under the limit, so the outer atoms' moves are unsure.", "The cut breaks no bond between nearest neighbours.", "The slab is bare and stoichiometric. A learned potential (PET-OMat) chose its cut and starting positions, from which r²SCAN+rVV10 relaxed it, with its middle held. A reconstruction may have been missed.", "The remaining notes are on the crystal's structure and ground state.", "Without spin–orbit coupling, the gap in r²SCAN+rVV10 of a compound of Pb, Bi or Po can be far wider than the real one, as it is in PbTe and Bi₂Te₃.", "With spin–orbit coupling a gap in r²SCAN+rVV10 is usually too narrow, so it needn't be nearer the real one than the gap without."], "structure": {"cell": {"a": 4.131, "b": 11.734, "c": 4.258}, "sites": [["Pb", "4c", 0, 0.1275, 0.25], ["S", "4c", 0, 0.3562, 0.25]], "relaxed_in": "r²SCAN+rVV10", "starting_structure": "a calculated one from the Materials Project", "slab": {"atoms": 16, "thickness_A": 23.5, "surface_cell": {"a": 4.13, "b": 4.26, "gamma": 90.0}}}, "values": {"surface_energy_J_per_m2": 0.25, "cleavage_energy_meV_per_A2": 31.0, "ionisation_energy_eV": 4.52, "electron_affinity_eV": 3.19, "ionisation_energy_hse06_eV": 4.63, "electron_affinity_hse06_eV": 3.02, "gap_at_face_eV": 1.33, "tensile_surface_stress_averaged_over_directions_N_per_m": 0.0, "outer_atoms_move_out_from_slab_middle_A": {"Pb": 0.0}}, "measured": ["Measured on PbS (Fm-3m): electron affinity 4.6 eV (300 K).", "Measured on PbS (Fm-3m): ionisation energy 5 eV (photoemission threshold)."], "ground_state": {"method": "r²SCAN+rVV10", "program": "dft", "energy_above_hull_meV_per_atom": 19, "magnetic_order": "none"}, "notes_on_the_results": {"notes": ["The values leave out spin–orbit coupling, which takes the crystal's gap from 1.33 to 1.05 eV, and can move both band edges.", "The remaining notes are on the crystal's structure and ground state.", "The crystal lies 19 meV per atom above another structure of this formula, a measured one (COD 9013402) in space group Fm-3m."]}, "run_times": {"this_property": ["The learned potential PET-OMat, first guess at the structure, which DFT may not use (4 atoms): 8 s on 4 vCPUs (AMD EPYC).", "The learned potential PET-OMat, screening and relaxations of candidate slabs, 3 runs (at most 128 atoms): from 29 s (1 face) to 60 s (12 faces) on 16 vCPUs (AMD EPYC), summing to 2.3 min.", "r²SCAN+rVV10 relaxation in a fixed cell (12 atoms, 16 k-points, cell with vacuum, 4 steps): 15 s on 4 vCPUs (AMD EPYC).", "r²SCAN+rVV10 relaxation in a fixed cell, 5 runs (cell with vacuum): from 9 s (16 atoms, 16 k-points, 4 steps) to 21 s (40 atoms, 9 k-points, 4 steps) on 16 vCPUs (AMD EPYC), summing to 83 s.", "r²SCAN+rVV10 single point, 7 runs: from 5 s (4 atoms, 5×5×5 k-mesh) to 19 s (24 atoms, 6 k-points, cell with vacuum) on 4 vCPUs (AMD EPYC), summing to 65 s.", "r²SCAN+rVV10 single point, 5 runs (cell with vacuum): from 9 s (28 atoms, 6 k-points) to 22 s (32 atoms, 16 k-points) on 16 vCPUs (AMD EPYC), summing to 76 s.", "r²SCAN+rVV10 single point with band energies, 3 runs (cell with vacuum): from 11 s (16 atoms, 25 k-points, bands at 39 k-points) to 40 s (32 atoms, 16 k-points, bands at 29 k-points) on 16 vCPUs, summing to 88 s.", "r²SCAN+rVV10 single point with band energies, 2 runs (4 atoms, bands at 1 k-point): 5 s (75 k-points) and 6 s (300 k-points) on 4 vCPUs (AMD EPYC).", "HSE06 single point with band energies (4 atoms, 300 k-points, bands at 9 k-points): 22 s on 16 vCPUs (AMD EPYC).", "HSE06 single point, 3 runs (cell with vacuum): from 42 s (12 atoms, 9 k-points) to 7.0 min (28 atoms, 6 k-points) on 16 vCPUs, summing to 12 min.", "Together these used 5.1 vCPU-hours.", "These runs were for 3 cuts of its faces together."]}}